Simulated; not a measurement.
{"formula": "Pt2SnGe", "space_group": "Pmmn", "property": "band gap", "method": {"name": "HSE06, without phonons or spin–orbit coupling", "program": "dft", "known_error": "In our tests HSE06 closed several narrow gaps, of up to 0.3 eV, and an optical one of 0.75 eV. A zero can also be false where the real crystal has a lower symmetry."}, "structure": {"origin_choice": 2, "cell": {"a": 3.991, "b": 5.427, "c": 6.89}, "sites": [["Pt", "4e", 0.25, 0.0028, 0.2285], ["Sn", "2a", 0.25, 0.25, 0.583], ["Ge", "2b", 0.25, 0.75, 0.9148]], "relaxed_in": "r²SCAN", "starting_structure": "a calculated one from the Alexandria database"}, "values": {"band_gap_eV": 0.0, "band_gap_with_spin_orbit_eV": null}, "ground_state": {"method": "r²SCAN", "program": "dft", "energy_above_hull_meV_per_atom": 19, "band_gap_eV": 0.0, "band_gap_with_spin_orbit_eV": 0.0, "magnetic_order": "none"}, "notes_on_the_results": {"notes": ["HSE06 with spin–orbit coupling wasn't run, since so plain a metal would have no gap with it either.", "The remaining notes are on the crystal's structure and ground state.", "The crystal's relaxation began in space group P2_1/m with 8 atoms in the primitive cell, and ended within 0.03 Å of the higher symmetry of space group Pmmn."]}, "run_times": {"this_property": ["HSE06 single point with band energies (8 atoms, 96 k-points, bands at 8 k-points): 36 s on 16 vCPUs (Intel Xeon)."]}}